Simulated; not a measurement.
{"formula": "BaSr2S3", "space_group": "P-3m1", "property": "lattice thermal conductivity", "of": {"temperature_K": 300}, "method": {"name": "the phonons' Boltzmann equation with three-phonon, four-phonon and isotope scattering, and wave-like tunnelling between branches, on forces from r²SCAN+rVV10", "program": "The DFT code, phono3py 4.13 and FourPhonon 1.3, with our own scripts for the force constants", "known_error": "In our test of r²SCAN near 300 K on 44 crystals that are bonded in three dimensions, it lay typically 13% above single crystals' measured values and 50% above polycrystals', and one in ten was off by a factor of 2."}, "notes": ["Ba and Sr are ordered here on sites with like surroundings, over which a real sample may mix them at random. The conductivity is the ordered model's. Scattering by disorder is left out, so the disordered alloy's may be several times lower, above all where it mixes unlike masses.", "The conductivity is a mean over directions, for the perfect lattice as it is at 0 K, whether or not that survives to this temperature.", "The force constants were fitted to the forces in 124 randomly displaced supercells, with Born charges found by perturbation theory with r²SCAN.", "The strongest bonds set the cubic forces' share, which says little of a loosely held atom.", "The carriers' medians are weighted by the heat that each mode carries, and that of the free path needn't be the product of the other two. These medians follow whichever modes still carry the heat, so more scattering can raise them.", "Branches are counted from the lowest at each wavevector.", "The phonons' mesh has 2,023 wavevectors, and a listed mode's share of the heat is that of all its equivalent wavevectors together. The modes nearest Γ also stand for the longer waves that the mesh misses, so their shares, and those of the lowest frequencies, depend on the mesh.", "Tunnelling between branches is in the conductivity, and is left out of the shares of the heat and of the medians.", "The grains' walls are taken to scatter every phonon. The values by axis within one grain include tunnelling.", "An element's sites are numbered in the order in which the structure lists them.", "Wavevectors q are in the reciprocal axes of the conventional cell.", "The remaining notes are on the crystal's structure and ground state.", "The gap in r²SCAN+rVV10 is typically 20 to 30% too narrow, by our tests."], "structure": {"cell": {"a": 4.338, "c": 10.658}, "sites": [["Ba", "1a", 0, 0, 0], ["Sr", "2d", "1/3", "2/3", 0.3396], ["S", "1b", 0, 0, 0.5], ["S", "2d", "1/3", "2/3", 0.8206]], "relaxed_in": "r²SCAN+rVV10", "starting_structure": "a calculated one from the Open Quantum Materials Database"}, "values": {"conductivity_W_per_m_K": 5.9, "conductivity_by_axis_W_per_m_K": {"a": 5.9, "b": 5.9, "c": 5.8}, "isotopically_pure_conductivity_W_per_m_K": 5.9, "conductivity_in_100_nm_grains_W_per_m_K": 3.5, "conductivity_by_axis_within_one_100_nm_grain_W_per_m_K": {"a": 3.8, "b": 3.8, "c": 3.0}, "frequency_below_which_heat_is_carried_in_100_nm_grains_cm-1": {"50%": 72, "90%": 146}, "percent_of_heat_by_the_lowest_three_branches_in_100_nm_grains": 58, "lattice_thermal_diffusivity_mm2_per_s": 4.3, "isochoric_heat_capacity_MJ_per_m3_K": 1.36, "heat_carriers": {"median_free_path_nm": 42, "median_speed_km_per_s": 2.4, "median_lifetime_ps": 19, "percent_of_heat_capacity_that_carries_half_the_heat": 1.5}, "frequency_below_which_heat_is_carried_cm-1": {"50%": 51, "90%": 122}, "percent_of_heat_by_frequency_cm-1": {"0 to 20": 13, "20 to 40": 26, "40 to 60": 18, "60 to 80": 17, "80 to 100": 9, "100 to 120": 7, "120 to 140": 4, "140 to 160": 3, "over 160": 4}, "percent_of_heat_by_branch": {"1": 31, "2": 21, "3": 21, "4": 5, "5": 4, "6": 3, "7 to 18": 15}, "modes_that_carry_the_most_heat": [{"branch": 2, "at": "q = (1/17, 0, 1/7)", "equivalent_wavevectors": 6, "frequency_cm-1": 17, "speed_km_per_s": 2.4, "lifetime_ps": 370, "percent_of_heat": 4.1}, {"branch": 1, "at": "q = (1/17, 0, 1/7)", "equivalent_wavevectors": 6, "frequency_cm-1": 17, "speed_km_per_s": 2.4, "lifetime_ps": 300, "percent_of_heat": 3.4}, {"branch": 3, "at": "q = (0, 0, 1/7)", "equivalent_wavevectors": 2, "frequency_cm-1": 21, "speed_km_per_s": 4.6, "lifetime_ps": 190, "percent_of_heat": 2.8}, {"branch": 3, "at": "q = (1/17, 0, 0)", "equivalent_wavevectors": 6, "frequency_cm-1": 25, "speed_km_per_s": 5.0, "lifetime_ps": 48, "percent_of_heat": 2.7}, {"branch": 1, "at": "q = (1/17, 1/17, 0)", "equivalent_wavevectors": 6, "frequency_cm-1": 22, "speed_km_per_s": 2.4, "lifetime_ps": 270, "percent_of_heat": 2.6}, {"branch": 3, "at": "q = (0, 1/17, 1/7)", "equivalent_wavevectors": 6, "frequency_cm-1": 33, "speed_km_per_s": 4.7, "lifetime_ps": 50, "percent_of_heat": 2.1}, {"branch": 2, "at": "q = (1/17, 0, 0)", "equivalent_wavevectors": 6, "frequency_cm-1": 16, "speed_km_per_s": 3.4, "lifetime_ps": 72, "percent_of_heat": 1.9}, {"branch": 1, "at": "q = (0, 1/17, 1/7)", "equivalent_wavevectors": 6, "frequency_cm-1": 18, "speed_km_per_s": 3.0, "lifetime_ps": 100, "percent_of_heat": 1.7}], "heat_capacity_weighted_anharmonic_linewidth_percent_of_frequency": 1.3, "cubic_forces_at_classical_thermal_displacements_percent_of_harmonic": 19, "four_phonon_percent_of_heat_carrying_phonons_scattering": 7, "tunnelling_percent_of_conductivity": 2}, "ground_state": {"method": "r²SCAN+rVV10", "program": "dft", "energy_above_hull_meV_per_atom": 12, "magnetic_order": "none"}, "notes_on_the_results": {"notes": ["The conductivity would be 8% higher without four-phonon scattering, and unchanged in the relaxation-time approximation.", "Our own correction for the longest sound waves, which phono3py's mesh samples poorly, gives 9% of the conductivity.", "By the fitted force constants, the lowest optical mode at Γ is 77 cm⁻¹, moving the atoms mostly perpendicular to c, with 59% of its kinetic energy on Ba and 34% on Sr; and the lowest mode of the waves that double the cell, at A, is 45 cm⁻¹, moving the atoms mostly perpendicular to c, with 70% of its kinetic energy on Ba, 15% on Sr and 15% on S (15% on S2). A mode can be low because its atoms are heavy, so these shares needn't show which atom is held most loosely.", "A separate calculation of its harmonic spectrum, by frozen waves, found no imaginary mode at its own wavevectors."]}, "run_times": {"this_property": ["Drawing of randomly displaced supercells: 1 s on 4 vCPUs (AMD EPYC).", "r²SCAN+rVV10 single point, 94 runs: from 6 s (30 atoms, 8 k-points) to 21 s (30 atoms, 36 k-points) on 16 vCPUs, summing to 14 min.", "r²SCAN+rVV10 single point, 34 runs: from 12 s (18 atoms, 16 k-points) to 19 s (24 atoms, 2×2×2 k-mesh) on 4 vCPUs, summing to 8.7 min.", "r²SCAN DFPT permittivity and Born charges with their ground state (6 atoms, 72 k-points, further k-points of its own for the field's response): 20 s on 4 vCPUs (AMD EPYC).", "phono3py and FourPhonon, phonon Boltzmann transport with three-phonon scattering and randomly sampled four-phonon processes, after a fit of force constants to given forces (6 atoms, 2,023 three-phonon q-points): 2.6 min on 16 vCPUs (AMD EPYC).", "Together these used 5.2 vCPU-hours."]}}